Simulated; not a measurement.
{"subject": "Diffusion of one Ir adatom on Ir(111) under 3% of biaxial compression", "series": ["Adatoms on Ir(111) under 3% of biaxial compression, in which the adatom changes", "Ir adatoms on Ir(111), under strain, in which the biaxial strain changes"], "substrate": "The cell has Ir₆₄ and one adatom, in 10.52 × 10.52 Å at 60°, and is 22.1 Å high. It was cut from the fcc crystal (a = 3.834 Å in r²SCAN+rVV10), with close-packed rows along x, and its lowest 32 atoms are held. The clean slab was relaxed in each semilocal method, also from one random shake, which found nothing lower by over 0.02 eV. No other reconstruction was tried, whatever the real face does.", "method": {"r²SCAN+rVV10": "Plane-wave PAW in the DFT code, with a cutoff of 570 eV (the middle of a smooth one), 3 × 3 k-points centred on Γ, Gaussian smearing of 0.15 eV extrapolated to zero, and a dipole correction. Spin is collinear, with a free moment. Each site and saddle is converged to 0.03 eV/Å on DFT's own forces, and each saddle's DFT curvature along its path is negative or nearly zero, unless a doubt says otherwise. Forces had an SCF tolerance of 1e-6 eV an atom, which is looser than the default. Each energy had the default, and the program's search for lower electronic states.", "PBEsol": "Converged in the same way at its own lattice constant (-0.1%), with a cutoff of 420 eV. Its points began at r²SCAN+rVV10's, and it had no search of its own for other sites or paths.", "RPBE": "Converged in the same way at its own lattice constant (+1.4%), with a cutoff of 420 eV. Its points began at r²SCAN+rVV10's, and it had no search of its own for other sites or paths.", "search": "The learned potential PET-MAD-S v1.6.0, corrected to this case's 12 r²SCAN+rVV10 points, proposed the structures. From 6 unlike places it found 2 sites and traced 2 paths between sites, and 4 exchanges with one surface atom, of which DFT followed the lowest if it came within about 0.6 eV of the hops. Every energy here is DFT's, but which sites a saddle joins, and the stability of each point in other directions, rest on that corrected potential.", "left_out": "The energies have no zero-point or thermal part, and no spin–orbit coupling. The cell is neutral, and the surface has no defects but those named."}, "known_errors": ["No measurement on a strained, capped, alloyed or partly covered metal was compared. Against 87 measured barriers on flat faces, mostly of metals, r²SCAN+rVV10's median error is 26% (0.08 eV), more often too high than too low, which misses our mark of 20%. Between cases that share an adatom or a substrate and differ by over 0.1 eV, it has the right order in 169 of 186 pairs, with a mean error of 47% of the mean difference. The measurements have errors too, and those of different laboratories sometimes differ severalfold. On the 67 that all three have, the median errors are 25% in r²SCAN+rVV10, 26% in PBEsol and 19% in RPBE.", "Against 26 measured adsorption energies of metal atoms, nearly all on metals, r²SCAN+rVV10's median error is 26% (0.53 eV; always guessing the measured median gives 15%), and it binds too strongly in 21. That misses our mark of 10%.", "A harder search from other starts, begun on another potential, was made for 24 random cases of this sort. It changed none of 31 barriers by over 0.03 eV, and 2 more had a value in only one of the searches. Rearranged structures are only met by chance, and it met one over 0.1 eV below the usual search's lowest in 1 of those cases. In one its lowest site was 1.6 eV (20%) higher.", "In 15 random cases on flat metals, two more layers with a finer k-mesh and more vacuum changed barriers by a mean of 0.01 eV (2% of their mean size) and at most 0.03 eV, and adsorption energies by a mean of 0.04 eV (1% or less of their mean size) and at most 0.14 eV. In 1 case the larger cell gave no barrier. In one more the two cells' lowest sites were unlike structures, 2.8 eV apart.", "In 11 random cases on flat metals, a wider cell changed barriers by a mean of 0.01 eV (3% of their mean size) and at most 0.07 eV, and adsorption energies by a mean of 0.04 eV (1% of their mean size) and at most 0.11 eV. In one more the two cells' lowest sites were unlike structures, 1.1 eV apart."], "meanings": "An adsorption energy is from the clean slab and the free atom, and is negative where the atom binds. A barrier for hopping is the highest saddle on the lowest route that was found from the adatom's lowest site to a copy of it, less that site's energy. A structure counts as rearranged, and not as a site, if an atom of the slab has left its place, or if the adatom lies over 2 Å below where it would touch the slab from above (by covalent radii).", "energies_eV": {"barrier for hopping, in the easiest direction": {"r²SCAN+rVV10": 0.313, "PBEsol": 0.342, "RPBE": 0.329}, "adsorption energy": {"r²SCAN+rVV10": -5.181, "PBEsol": -5.884, "RPBE": -4.537}}, "agreement_between_methods": ["The barrier for hopping spans 0.029 eV among these 3 methods, or 9% of their mean size.", "The adsorption energy spans 1.347 eV among these 3 methods, or 26% of their mean size.", "They agree on the sign of each energy that more than one of them gives."], "rates_per_second": {"about": "At 25, 100, 250 and 400 °C, for crossing one copy of that saddle from the site that its barrier counts from, by transition-state theory with no tunnelling or recrossing. Every method takes r²SCAN+rVV10's prefactors, which treat the adatom alone, on a held slab, as a quantum harmonic oscillator. The prefactors haven't been checked against measurements, and an error of 0.1 eV in a barrier changes a rate 49-fold at 25 °C and 5.6-fold at 400 °C.", "hopping, in the easiest direction": {"prefactor": "2.0e12, 2.0e12, 2.0e12, 2.0e12 (from vibrations of 2.3, 2.3 and 5.2 THz at the site, and 2.7 and 5.1 THz across the saddle)", "r²SCAN+rVV10": "1.0e7, 1.2e8, 1.9e9, 9.0e9", "PBEsol": "3.3e6, 4.8e7, 1.0e9, 5.5e9", "RPBE": "5.5e6, 7.2e7, 1.4e9, 6.9e9", "fastest_over_slowest": "3.1, 2.5, 1.9, 1.6"}}, "routes_in_r²SCAN+rVV10": {"barrier for hopping, in the easiest direction": "Routes of this height span the whole plane. On the corrected potential one of them has 2 moves, of 1.5 and 1.5 Å, and advances by (-2.6, 0.0) Å."}, "sites_and_saddles_in_r²SCAN+rVV10": {"lowest site": {"place": "an fcc hollow (above no atom of the second layer)", "nearest_neighbours_A": "3 Ir at 2.47", "height_over_the_clean_slab's_outermost_atom_A": 2.01, "most_displaced_atom_of_the_slab": "Ir, by 0.09 Å", "adatom's_Bader_charge_e": -0.04, "adatom's_Hirshfeld_moment_muB": 0.5, "cell's_moment_muB": 0.87, "change_in_the_work_function_eV": -0.65, "atoms_around_the_adatom_A": "Ir 0.00 0.00 0.00; Ir 1.34 -0.78 -1.92; Ir -1.34 -0.78 -1.92; Ir 0.00 1.55 -1.92; Ir 0.00 -3.06 -2.01; Ir 2.65 1.53 -2.01; Ir -2.65 1.53 -2.01"}, "saddle of the hop": {"energy_over_the_lowest_site_eV": 0.313, "place": "a bridge", "nearest_neighbours_A": "2 Ir at 2.42", "height_over_the_clean_slab's_outermost_atom_A": 2.0, "most_displaced_atom_of_the_slab": "Ir, by 0.09 Å", "adatom's_Bader_charge_e": -0.02, "adatom's_Hirshfeld_moment_muB": 1.12, "cell's_moment_muB": 1.4, "change_in_the_work_function_eV": -0.63, "adatom's_rough_share_of_the_motion_along_the_path": 0.94, "atoms_around_the_adatom_A": "Ir 0.00 0.00 0.00; Ir 0.64 -1.22 -1.99; Ir -0.74 1.17 -1.98; Ir 1.92 1.11 -1.92; Ir -2.00 -1.16 -1.94; Ir 0.62 3.41 -2.01; Ir 3.27 -1.17 -2.01; Ir -0.70 -3.46 -2.00; Ir -3.35 1.12 -2.00"}, "other site 1": {"energy_over_the_lowest_site_eV": 0.084, "place": "an hcp hollow (above an atom of the second layer)", "nearest_neighbours_A": "3 Ir at 2.47", "height_over_the_clean_slab's_outermost_atom_A": 1.98, "most_displaced_atom_of_the_slab": "Ir, by 0.09 Å", "adatom's_Bader_charge_e": -0.03, "adatom's_Hirshfeld_moment_muB": 0.75, "cell's_moment_muB": 1.07, "change_in_the_work_function_eV": -0.63, "atoms_around_the_adatom_A": "Ir 0.00 0.00 0.00; Ir 1.36 0.78 -1.91; Ir -1.36 0.78 -1.91; Ir 0.00 -1.57 -1.91; Ir 2.65 -1.53 -1.98; Ir 0.00 3.06 -1.98; Ir -2.65 -1.53 -1.98; Ir 0.00 0.00 -4.20"}}, "clean_surface": {"work_function_eV": {"r²SCAN+rVV10": 5.63, "PBEsol": 5.61, "RPBE": 5.35}, "top_layer's_d_band_centre_from_the_Fermi_level_eV": {"r²SCAN+rVV10": {"Ir": -2.58}}}, "free_atom": {"moment_muB": {"r²SCAN+rVV10": 3.0, "PBEsol": 3.0, "RPBE": 3.0}}, "run_times": ["r²SCAN+rVV10 relaxation of a bulk metal in the DFT code (1 atoms): 12 s on 8 vCPUs (AMD EPYC).", "r²SCAN+rVV10 relaxation of a clean slab (64 atoms): 561 s on 16 vCPUs (AMD EPYC).", "search for sites and paths on the learned potential PET-MAD-S v1.6.0 (65 atoms): 224 s on 8 vCPUs (AMD EPYC).", "r²SCAN+rVV10 single points that steer the search in the DFT code, 2 runs (65 atoms): 184 to 309 s each on 16 vCPUs (AMD EPYC, Intel Xeon).", "search for sites and paths on the learned potential PET-MAD-S v1.6.0, corrected to the DFT points so far, 3 runs (65 atoms): 123 to 422 s each on 8 vCPUs (AMD EPYC).", "r²SCAN+rVV10 points that settle a minimum, and its search for lower states, in the DFT code, 2 runs (65 atoms): 454 to 626 s each on 16 vCPUs (AMD EPYC).", "r²SCAN+rVV10 points that settle a saddle, and its search for lower states, in the DFT code (65 atoms): 870 s on 16 vCPUs (Intel Xeon).", "r²SCAN+rVV10 single point of a clean slab, with the search for lower states, in the DFT code (64 atoms): 1,066 s on 16 vCPUs (Intel Xeon).", "r²SCAN+rVV10 states of a free atom in the DFT code (1 atoms): 242 s on 8 vCPUs (AMD EPYC).", "r²SCAN+rVV10 single points for the adatom's vibrations in the DFT code, 2 runs (65 atoms): 516 to 773 s each on 16 vCPUs (AMD EPYC, Intel Xeon).", "PBEsol relaxation of a bulk metal in the DFT code (1 atoms): 8 s on 8 vCPUs (AMD EPYC).", "PBEsol relaxation of a clean slab, 2 runs (64 atoms): 25 to 259 s each on 16 vCPUs (AMD EPYC, Intel Xeon).", "PBEsol single point of a clean slab, with the search for lower states, in the DFT code (64 atoms): 249 s on 16 vCPUs (Intel Xeon).", "PBEsol states of a free atom in the DFT code (1 atoms): 30 s on 8 vCPUs (AMD EPYC).", "PBEsol points that settle a minimum, and its search for lower states, in the DFT code, 2 runs (65 atoms): 286 to 419 s each on 16 vCPUs (AMD EPYC, Intel Xeon).", "PBEsol points that settle a saddle, and its search for lower states, in the DFT code (65 atoms): 547 s on 16 vCPUs (Intel Xeon).", "RPBE relaxation of a bulk metal in the DFT code (1 atoms): 9 s on 8 vCPUs (AMD EPYC).", "RPBE relaxation of a clean slab, 2 runs (64 atoms): 38 to 451 s each on 16 vCPUs (Intel Xeon).", "RPBE single point of a clean slab, with the search for lower states, in the DFT code (64 atoms): 300 s on 16 vCPUs (AMD EPYC).", "RPBE states of a free atom in the DFT code (1 atoms): 49 s on 8 vCPUs (AMD EPYC).", "RPBE points that settle a minimum, and its search for lower states, in the DFT code, 2 runs (65 atoms): 231 to 286 s each on 16 vCPUs (AMD EPYC).", "RPBE points that settle a saddle, and its search for lower states, in the DFT code (65 atoms): 358 s on 16 vCPUs (AMD EPYC)."]}